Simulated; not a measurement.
{"formula": "RbCaF3", "space_group": "Pm-3m", "property": "lattice thermal conductivity", "of": {"temperature_K": 300}, "method": {"name": "harmonic phonons by finite displacements in r²SCAN", "program": "Our DFT code for the forces and phonopy 4.13 for the interpolation, with our own scripts for the force constants and sums", "known_error": "In our tests of r²SCAN, 11 of 136 crystals with a measured structure had an imaginary mode, and in 7 crystals whose lowest mode was at 20i to 73i cm⁻¹, VASP's lay within 9 cm⁻¹ of it."}, "notes": ["The remaining notes are on the crystal's structure and ground state.", "The gap of a halide in r²SCAN is typically 25 to 35% too narrow, by our tests."], "caution": "Some of these results are doubtful; see the notes after them.", "values": {"conductivity_W_per_m_K": null}, "structure": {"cell": {"a": 4.45}, "sites": [["Rb", "1a", 0, 0, 0], ["Ca", "1b", 0.5, 0.5, 0.5], ["F", "3c", 0, 0.5, 0.5]], "relaxed_in": "r²SCAN", "starting_structure": "a measured one from the Crystallography Open Database"}, "measured": ["The measured thermal conductivity of the lattice is 3.2 W/(m K), at 300 K (quoted by van Roekeghem et al., arXiv:1606.03279, 2016).", "Defects scatter too, so a real sample's value tends to lie below a perfect crystal's."], "ground_state": {"method": "r²SCAN", "program": "our DFT code", "energy_above_hull_meV_per_atom": 0, "magnetic_order": "none"}, "notes_on_the_results": {"notes": ["No conductivity was calculated, since the Boltzmann equation needs every phonon to be real.", "There are imaginary modes at 5 of the 14 wavevectors that were calculated. The lowest calculated mode is 54i cm⁻¹ at R. It has 100% of its kinetic energy on F. F moves furthest. So the crystal would distort at 0 K, unless zero-point motion prevents it. Heat can make such a structure stable, which harmonic phonons can't show."]}, "run_times": {"this_property": ["Our DFT code, r²SCAN single point, 25 runs: from 7 s (5 atoms, 128 k-points) to 28 s (20 atoms, 32 k-points) on 4 vCPUs (AMD EPYC), summing to 8.3 min.", "Our DFT code, r²SCAN single point, 14 runs (40 atoms, 16 k-points): 14 to 18 s each on 16 vCPUs (AMD EPYC), summing to 3.7 min.", "Our DFT code, r²SCAN DFPT permittivity and Born charges with their ground state (5 atoms, 5×5×5 k-mesh, further k-points of its own for the field's response): 10 s on 4 vCPUs (AMD EPYC).", "phonopy, phonon spectrum and thermal properties from given force constants (5 atoms): 3 s on 4 vCPUs (AMD EPYC).", "phonopy, phonon density of states from given force constants (5 atoms): 5 s on 4 vCPUs (AMD EPYC).", "Together these used 93 vCPU-minutes."]}}